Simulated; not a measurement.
{"formula": "Sc2Fe3Al", "space_group": "P6_3/mmc", "property": "optical response and colour of a metal", "method": {"name": "r²SCAN", "program": "dft", "known_error": "In our tests on 21 metals, its reflectance near 633 nm missed the measured one by 4 percentage points in the median, but by 19 to 28 in copper, TiN and AuAl₂, and in an earlier test by 38 in VN."}, "notes": ["The spectrum is that of independent particles, without local fields or spin–orbit coupling. The free electrons' damping isn't calculated, but taken as 0.1 eV. The transitions between bands are smeared by 0.1 eV, and their lifetimes, which would smooth peaks and dips, are left out.", "A reflectance is a flat surface's at normal incidence, and the colour is that of its mirror reflection in daylight. They and ε are means over polarisations. The film is free-standing and has that mean ε, and the sunlight is AM1.5G. The sphere is far smaller than the wavelength, and a value for a range is a mean over photon energy. The dip is the lowest clear local minimum from 390 to 750 nm, and its place is only rough.", "These are the figures of the magnetic order that is given, and can change much with that order. The plasma energy and colour can be far off if the moments are false.", "The lowest plasmon is taken as the first energy at which ε₁ rises through zero with an ε₂ under 2, or under 5 if that zero is sharp. The strongest peak of energy loss can lie far higher. Over 8 eV ε₁ often grazes zero, so the plasmon can be many eV wide, and another zero could have counted. Its energy hasn't been tested against measurement.", "The remaining notes are on the crystal's structure and ground state.", "r²SCAN puts the magnetic metals Cr, Fe and Co too low in energy beside many of their compounds, so one that has been made can seem unstable, most of all where that element is among its competing phases.", "r²SCAN can give a metal moments that are too large, or that the real one lacks, and can choose the wrong order."], "values": {"unscreened_plasma_energy_of_free_electrons_eV": 1.88, "least_unscreened_plasma_energy_over_polarisations_eV": 1.25, "polarisation_of_plasmon_and_onset": "across c", "lowest_plasmon_eV": 15.47, "interband_onset_eV": null, "reflectance_percent": {"450 nm": 54, "550 nm": 54, "633 nm": 57, "650 nm": 58}, "permittivity_at_633_nm": {"ε1": -2.7, "ε2": 21}, "dip_in_reflectance": {"wavelength_nm": 570, "reflectance_percent": 54}, "interband_ε2": {"0.5 eV": 62, "0.75 eV": 55, "1 eV": 47, "1.25 eV": 38, "1.5 eV": 32, "2 eV": 21, "3 eV": 13, "5 eV": 6.8}, "plasmonic_quality_−ε1/ε2_at_633_nm": 0.13, "colour_CIELAB": {"L*": 79, "a*": 0, "b*": 0, "C*": 0}, "sunlight_absorbed_by_an_opaque_piece_percent": 41, "daylight_through_a_10_nm_film_percent": 22, "width_of_hyperbolic_range_eV": 0.0, "absorption_of_a_small_sphere_in_water_um2_per_um3": {"400 to 700 nm": 15, "700 to 1350 nm": 4.3}, "mean_interband_ε2_from_800_to_2500_nm": 46}, "structure": {"cell": {"a": 5.09, "c": 8.172}, "sites": [["Sc", "4f", "1/3", "2/3", 0.0647], ["Fe", "6h", 0.8267, 0.6534, 0.25], ["Al", "2a", 0, 0, 0]], "relaxed_in": "r²SCAN", "starting_structure": "a calculated one from the Alexandria database"}, "ground_state": {"method": "r²SCAN", "program": "dft", "energy_above_hull_meV_per_atom": 10, "magnetic_order": "antiferromagnetic"}, "notes_on_the_results": {"notes": ["The free electrons' plasma energy is 1.88 eV (2.1 across c and 1.2 along c). The plasmon is given for light polarised across c, where the crystal conducts best. That polarisation's ε₁ first rises through zero at 0.20 eV, but with an ε₂ of 79 that is too damped to count as a plasmon. The lowest zero that is sharp, or has little loss, is the plasmon at 15.47 eV.", "Up to 8 eV, the mean ε₂ of the transitions between bands has a local peak of 62 at 0.5 eV. For light polarised across c, the ε₂ of the transitions between bands is already over 1 at 0.3 eV, the lowest energy that is looked at, so no onset is given. A clear window, in which it stays under 1 just above the plasmon, is looked for only where the plasmon lies under 5 eV.", "At 633 nm, depending on the polarisation, it reflects 54% across c and 62% along c, a contrast of 8 points.", "The absorption of a small sphere of it in water has no strong, clear peak between 0.5 and 5 eV, but rises to 77 μm² per μm³ by 5 eV. The sphere's plasmon needs ε₁ near −3.5 and a small ε₂.", "From 6.72 eV to 7.79 eV, ε₁ is negative for one polarisation and positive for another, and that is the widest of several such stretches. But to count as hyperbolic it has to be larger in size than ε₂ in both, and no such range is 0.05 eV wide. Within that stretch it comes nearest at 7.20 eV, where ε is 0.74 + 4.2i across c and −2.1 + 4.0i along c."]}, "run_times": {"this_property": ["r²SCAN single point with independent-particle optics (12 atoms, 600 k-points, 180 bands, k·p interpolation between the k-points, spin-polarised): 1.8 min on 16 vCPUs (AMD EPYC)."]}}